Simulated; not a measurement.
{"formula": "HfTe", "space_group": "I4_1md", "property": "optical response and colour of a metal", "method": {"name": "r²SCAN", "program": "dft", "known_error": "In our tests on 21 metals, its reflectance near 633 nm missed the measured one by 4 percentage points in the median, but by 19 to 28 in copper, TiN and AuAl₂, and in an earlier test by 38 in VN."}, "notes": ["The spectrum is that of independent particles, without local fields or spin–orbit coupling. The free electrons' damping isn't calculated, but taken as 0.1 eV. The transitions between bands are smeared by 0.1 eV, and their lifetimes, which would smooth peaks and dips, are left out.", "A reflectance is a flat surface's at normal incidence, and the colour is that of its mirror reflection in daylight. They and ε are means over polarisations. The film is free-standing and has that mean ε, and the sunlight is AM1.5G. The sphere is far smaller than the wavelength, and a value for a range is a mean over photon energy."], "caution": "Some of these results are doubtful; see the notes after them.", "values": {"unscreened_plasma_energy_of_free_electrons_eV": null, "polarisation_of_plasmon_and_onset": "none, as they are those of the mean ε", "lowest_plasmon_eV": null, "interband_onset_eV": null, "reflectance_percent": {"450 nm": 44, "550 nm": 43, "633 nm": 47, "650 nm": 47}, "permittivity_at_633_nm": {"ε1": 7.6, "ε2": 17}, "interband_ε2": {"0.5 eV": 15, "0.75 eV": 22, "1 eV": 32, "1.25 eV": 32, "1.5 eV": 20, "2 eV": 17, "3 eV": 11, "5 eV": 12}, "colour_CIELAB": {"L*": 72, "a*": 3, "b*": 1, "C*": 3}, "sunlight_absorbed_by_an_opaque_piece_percent": 51, "daylight_through_a_10_nm_film_percent": 29, "width_of_hyperbolic_range_eV": 0.0, "absorption_of_a_small_sphere_in_water_um2_per_um3": {"400 to 700 nm": 13, "700 to 1350 nm": 4.5}, "mean_interband_ε2_from_800_to_2500_nm": 25}, "structure": {"cell": {"a": 3.791, "c": 13.076}, "sites": [["Hf", "4a", 0, 0, 0], ["Te", "4a", 0, 0, 0.4168]], "relaxed_in": "r²SCAN", "starting_structure": "a calculated one from the Alexandria database"}, "ground_state": {"method": "r²SCAN", "program": "dft", "energy_above_hull_meV_per_atom": 66, "magnetic_order": "none"}, "notes_on_the_results": {"notes": ["In this method it is a semimetal, whose few free carriers depend on how the Fermi level is smeared. Their plasma energy comes out about 0.7 eV (0.8 across c and 0.4 along c), which is too rough to count as a value, and the plasmon gets none either.", "Up to 8 eV, the mean ε₂ of the transitions between bands has local peaks of 33 at 1.1 eV and 14 at 4.5 eV. It is already over 1 at 0.3 eV, the lowest energy that is looked at, so no onset is given.", "At 633 nm, depending on the polarisation, it reflects 48% across c and 45% along c, a contrast of 3 points.", "The absorption of a small sphere of it in water has no strong, clear peak between 0.5 and 5 eV, but rises to 38 μm² per μm³ by 5 eV. The sphere's plasmon needs ε₁ near −3.5 and a small ε₂.", "From 4.64 eV to 4.90 eV, ε₁ is negative for one polarisation and positive for another, and that is the widest of several such stretches. But to count as hyperbolic it has to be larger in size than ε₂ in both, and no such range is 0.05 eV wide. Within that stretch it comes nearest at 4.80 eV, where ε is 3.7 + 12i across c and −0.97 + 10i along c.", "The remaining notes are on the crystal's structure and ground state.", "Another structure of this formula, one from Alexandria in space group P4/nmm, lies 38 meV per atom below the crystal.", "The ground state's bands, in r²SCAN, touch or overlap only slightly, and that functional can close a real gap."]}, "run_times": {"this_property": ["r²SCAN single point with independent-particle optics (4 atoms, 800 k-points, 400-point k-mesh for the optics, 80 bands, k·p interpolation between the k-points): 27 s on 4 vCPUs (AMD EPYC)."]}}